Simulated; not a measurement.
{"formula": "Cs2AgYbBr6", "space_group": "Fm-3m", "property": "relaxed structure and formation energy", "method": {"name": "r²SCAN+rVV10", "program": "dft", "known_error": "On compounds with a large volume per atom in our tests, it missed measured formation enthalpies by 0.06 eV per atom and volumes by 1.7% on average. Its competing phases and elements may have used any of our builds. Put on one zero, their energies agreed within 0.13 meV per atom in nine of ten, but about one magnetic run in fifty ended in another state."}, "notes": ["A learned potential took the relaxation's first steps, and DFT finished it. No distortion of lower symmetry was looked for, except any that an order of spins or orbitals brings, so the crystal may be unstable against one.", "The values with spin–orbit coupling rest on a further run, with no atom moved and the spins started along c. All the others leave it out.", "The hull is built from a list of measured and predicted phases of these elements, in the same method. Most of those were relaxed by a learned potential and then loosely by DFT, which in a few left the potential's cell as it was.", "In our tests the cohesive energies of 22 transition metals missed by 0.4 eV per atom on average, and a compound carries its elements' errors in proportion.", "The formation energy is relative to bcc Cs, fcc Ag, fcc Yb and solid Br₂.", "Our list of phases has no other structure of this formula, so none was compared.", "r²SCAN binds trivalent Yb too weakly, by about 0.6 eV for each Yb atom beyond its usual error, and divalent YbCl₂ by 0.4, in our tests against measurement. It also puts Yb's filled 4f levels too high, which narrows the gap of a compound of divalent Yb or closes it.", "r²SCAN+rVV10 can give a metal moments that are too large, or that the real one lacks, and can choose the wrong order."], "caution": "Some of these results are doubtful; see the notes after them.", "structure": {"cell": {"a": 11.072}, "sites": [["Cs", "8c", 0.25, 0.25, 0.25], ["Ag", "4a", 0, 0, 0], ["Yb", "4b", 0.5, 0.5, 0.5], ["Br", "24e", 0.2518, 0, 0]], "relaxed_in": "r²SCAN+rVV10", "before_relaxation": {"source": "a guess, made by putting other elements into another crystal's structure, and relaxing or resizing it with learned potentials", "space_group": "Fm-3m", "cell": {"a": 11.155}, "sites": [["Cs", "8c", 0.25, 0.25, 0.25], ["Ag", "4a", 0, 0, 0], ["Yb", "4b", 0.5, 0.5, 0.5], ["Br", "24e", 0.2522, 0, 0]]}}, "values": {"formation_energy_eV_per_atom": -1.727, "energy_above_hull_meV_per_atom": 0, "cohesive_energy_eV_per_atom": 3.31, "band_gap_eV": 0.0, "states_at_fermi_level_per_eV_per_atom": 0.27, "unenhanced_sommerfeld_coefficient_mJ_per_K2_per_mol_of_atoms": 0.63, "density_g_per_cm3": 5.02, "volume_Å3_per_atom": 33.94, "magnetic_order": "antiferromagnetic", "kind_of_order_is_decided_in_this_method": true, "net_moment_μB_per_formula_unit": 0.0, "formation_energy_with_spin_orbit_eV_per_atom": -1.732, "band_gap_with_spin_orbit_eV": 0.0, "states_at_fermi_level_with_spin_orbit_per_eV_per_atom": 0.3, "dimensions_of_bonding": 3, "is_polar": false, "nearest_neighbours_Å": {"Yb–Br": 2.75, "Ag–Br": 2.79, "Cs–Br": 3.91}, "neighbours": {"Cs": "12 Br at 3.91 Å [CsBr₁₂ cuboctahedron]", "Ag": "6 Br at 2.79 Å [AgBr₆ octahedron]", "Yb": "6 Br at 2.75 Å [YbBr₆ octahedron]", "Br": "1 Yb at 2.75 Å, 1 Ag at 2.79 Å and 4 Cs at 3.91 Å"}, "lowest_mixture_of_other_formulas": [{"formula": "Cs3Yb2Br9", "space_group": "R-3c", "share_of_atoms": 0.467, "formation_energy_eV_per_atom": -2.019, "structure_is_by_analogy": true}, {"formula": "Cs3YbBr6", "space_group": "P4_2/m", "share_of_atoms": 0.333, "formation_energy_eV_per_atom": -2.053, "structure_is_by_analogy": true}, {"formula": "AgBr", "space_group": "Fm-3m", "share_of_atoms": 0.2, "formation_energy_eV_per_atom": -0.436, "structure_is_from": "the Materials Project"}], "energy_above_that_mixture_meV_per_atom": -14}, "notes_on_the_results": {"notes": ["The states at the Fermi level are averaged over about 0.1 eV. Its bands overlap so little that this average may be what gives it most of them, so they and the Sommerfeld coefficient are only rough.", "Through its 6 Br, Ag shares corners with 6 Yb. Through its 6 Br, Yb shares corners with 6 Ag. That count leaves out Cs.", "The relaxed crystal is itself among the listed phases, one built by analogy with a form of Cs₂AgCeBr₆.", "The starting structure's symmetry leaves electrons in a partly filled degenerate level, so strains that split it were tried too, and led to this state.", "Spin–orbit coupling, which the search of orders leaves out, splits an f shell's levels by itself, so the real crystal may gain nothing by distorting.", "A distortion to a lower symmetry strains the crystal by up to 0.5% and shifts atoms by up to 0.02 Å, which is averaged out in the structure that is given.", "Any gap is under 0.05 eV, as the valence and conduction bands touch or nearly do.", "With spin–orbit coupling any gap is at most 0.02 eV.", "With an open 4f shell on Yb, the crystal may really have a gap: in our tests r²SCAN left none in NaYbS₂, to which HSE06 gave 2.2 eV."]}, "run_times": {"relaxation_and_ground_state": ["The learned potential PET-MAD, first guess at the structure, which DFT may not use (10 atoms): 10 s on 4 vCPUs (AMD EPYC).", "r²SCAN+rVV10 single point, 5 runs (10 atoms, spin-polarised): from 36 s to 64 s (both of those: 4×4×4 k-mesh, light settings) on 4 vCPUs (Intel Xeon), summing to 4.3 min.", "r²SCAN+rVV10 single point, 4 runs (spin-polarised): from 21 s (20 atoms, 32 k-points, light settings) to 83 s (20 atoms, 150 k-points) on 16 vCPUs (Intel Xeon), summing to 2.7 min.", "r²SCAN+rVV10 relaxation, 2 runs (spin-polarised): 2.0 min (20 atoms, 64 k-points, 5 steps) and 2.6 min (10 atoms, 5×5×5 k-mesh, 6 steps) on 16 vCPUs (Intel Xeon).", "r²SCAN+rVV10 single point, 3 runs (10 atoms, 4×4×4 k-mesh, light settings): from 9 s to 17 s (spin-polarised) on 4 vCPUs (Intel Xeon), summing to 41 s.", "r²SCAN+rVV10 single point, 3 runs (20 atoms, spin-polarised): from 16 s (32 k-points, light settings) to 84 s (200 k-points) on 16 vCPUs (Intel Xeon), summing to 2.1 min.", "r²SCAN+rVV10 relaxation, 2 runs (10 atoms, spin-polarised): 21 s (5×5×5 k-mesh, 5 steps) and 27 s (7×7×7 k-mesh, 2 steps) on 16 vCPUs (Intel Xeon).", "r²SCAN+rVV10 single point with band energies, 3 runs (20 atoms, 200 k-points, spin-polarised): from 53 s (bands at 32 k-points) to 94 s (bands at 12 k-points) on 16 vCPUs (Intel Xeon), summing to 3.7 min.", "r²SCAN+rVV10 single point with density of states (20 atoms, 32 k-points, 256-point k-mesh for the density of states, spin-polarised): 69 s on 16 vCPUs (Intel Xeon).", "r²SCAN+rVV10+SOC single point with density of states (20 atoms, 32 k-points, 256-point k-mesh for the density of states): 33 min on 16 vCPUs (Intel Xeon).", "r²SCAN+rVV10+SOC single point with band energies (20 atoms, 32 k-points, bands at 8 k-points): 1.8 min on 16 vCPUs (Intel Xeon).", "Together these used 14 vCPU-hours."]}}